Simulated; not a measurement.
{"formula": "PtCu2AuZn4", "space_group": "Pmm2", "property": "relaxed structure and formation energy", "method": {"name": "r²SCAN", "program": "dft", "known_error": "On alloys and other crystals with few anions or none in our tests, it missed measured formation enthalpies by 0.05 eV per atom and volumes by 1.5% on average. Its competing phases and elements may have used any of our builds. Put on one zero, their energies agreed within 0.13 meV per atom in nine of ten, but about one magnetic run in fifty ended in another state."}, "notes": ["A learned potential took the relaxation's first steps, and DFT finished it. No distortion of lower symmetry was looked for, except any that an order of spins or orbitals brings, so the crystal may be unstable against one.", "The values with spin–orbit coupling rest on a further run, with no atom moved. All the others leave it out.", "The hull is built from a list of measured and predicted phases of these elements, in the same method. Most of those were relaxed by a learned potential and then loosely by DFT, which in a few left the potential's cell as it was.", "In our tests the cohesive energies of 22 transition metals missed by 0.4 eV per atom on average, and a compound carries its elements' errors in proportion.", "The states at the Fermi level are averaged over about 0.1 eV.", "A label such as Cu1 counts that element's sites, in the structure's order.", "The formation energy is relative to fcc Pt, fcc Cu, fcc Au and hcp Zn.", "Our list of phases has no other structure of this formula, so none was compared."], "values": {"formation_energy_eV_per_atom": -0.281, "energy_above_hull_meV_per_atom": 5, "cohesive_energy_eV_per_atom": 3.13, "band_gap_eV": 0.0, "states_at_fermi_level_per_eV_per_atom": 0.26, "unenhanced_sommerfeld_coefficient_mJ_per_K2_per_mol_of_atoms": 0.61, "density_g_per_cm3": 11.79, "volume_Å3_per_atom": 13.75, "magnetic_order": "none", "formation_energy_with_spin_orbit_eV_per_atom": -0.279, "band_gap_with_spin_orbit_eV": 0.0, "states_at_fermi_level_with_spin_orbit_per_eV_per_atom": 0.27, "dimensions_of_bonding": 3, "is_polar": true, "nearest_neighbours_Å": {"Cu–Zn": 2.62, "Pt–Zn": 2.64, "Au–Zn": 2.67}, "neighbours": {"Pt": "8 Zn (6 at 2.64 and 2 at 2.65 Å) and 4 Cu (2 at 2.74 and 2 at 2.75 Å) [anticuboctahedron]", "Cu1": "8 Zn (4 at 2.66 and 4 at 2.69 Å), 2 Pt at 2.74 Å and 2 Au at 2.77 Å [anticuboctahedron]", "Cu2": "8 Zn (2 at 2.62, 4 at 2.64 and 2 at 2.69 Å), 2 Au at 2.74 Å and 2 Pt at 2.75 Å [anticuboctahedron]", "Au": "8 Zn (4 at 2.67 and 4 at 2.68 Å) and 4 Cu (2 at 2.74 and 2 at 2.77 Å) [anticuboctahedron]", "Zn1": "4 Cu (2 at 2.64 and 2 at 2.69 Å), 2 Pt at 2.64 and 2.65 Å, 4 Zn (1 at 2.65, 2 at 2.77 and 1 at 2.82 Å) and 2 Au at 2.67 Å [anticuboctahedron]", "Zn2": "4 Cu (1 at 2.62, 2 at 2.66 and 1 at 2.69 Å), 2 Pt at 2.64 Å, 2 Au at 2.68 Å and 4 Zn (1 at 2.69, 2 at 2.77 and 1 at 2.79 Å) [anticuboctahedron]"}, "shortest_distances_of_other_pairs_Å": {"Cu–Cu": 3.88, "Pt–Au": 3.9}, "lowest_mixture_of_other_formulas": [{"formula": "CuAuZn2", "space_group": "I-4m2", "share_of_atoms": 0.5, "formation_energy_eV_per_atom": -0.172, "structure_is_from": "Alexandria"}, {"formula": "PtCuZn2", "space_group": "I4/mmm", "share_of_atoms": 0.5, "formation_energy_eV_per_atom": -0.401, "structure_is_from": "Alexandria"}], "energy_above_that_mixture_meV_per_atom": 5}, "structure": {"cell": {"a": 4.383, "b": 5.474, "c": 4.584}, "sites": [["Pt", "1a", 0, 0, 0], ["Cu", "1b", 0, 0.5, -0.0018], ["Cu", "1c", 0.5, 0, 0.6371], ["Au", "1d", 0.5, 0.5, 0.6285], ["Zn", "2g", 0, 0.2425, 0.4986], ["Zn", "2h", 0.5, 0.2454, 0.128]], "relaxed_in": "r²SCAN", "before_relaxation": {"source": "a calculated one from the Open Quantum Materials Database", "space_group": "Pmm2", "cell": {"a": 4.43, "b": 5.529, "c": 4.65}, "sites": [["Pt", "1a", 0, 0, 0], ["Cu", "1b", 0, 0.5, 0.0007], ["Cu", "1c", 0.5, 0, 0.6434], ["Au", "1d", 0.5, 0.5, 0.6351], ["Zn", "2g", 0, 0.2419, 0.4995], ["Zn", "2h", 0.5, 0.2456, 0.1348]]}}, "notes_on_the_results": {"notes": ["The CuAuZn₂ in the mixture lies 15 meV per atom below a measured form, which is in space group Fm-3m (COD 1510118).", "No lower state came from starting with parallel or opposed spins."]}, "run_times": {"relaxation_and_ground_state": ["The learned potential PET-MAD, first guess at the structure, which DFT may not use (8 atoms): 9 s on 4 vCPUs (Intel Xeon).", "r²SCAN single point, 8 runs (8 atoms): from 10 s (300 k-points, light settings) to 24 s (300 k-points, spin-polarised, light settings) on 4 vCPUs (AMD EPYC), summing to 2.2 min.", "r²SCAN single point, 4 runs (16 atoms, spin-polarised, light settings): from 13 s (144 k-points) to 19 s (150 k-points) on 16 vCPUs (AMD EPYC), summing to 64 s.", "r²SCAN relaxation, 2 runs (8 atoms): 13 s (360 k-points, 7 steps) and 19 s (768 k-points, 5 steps) on 16 vCPUs (AMD EPYC).", "r²SCAN single point with band energies (8 atoms, 420 k-points, bands at 342 k-points): 22 s on 16 vCPUs (AMD EPYC).", "r²SCAN single point with density of states (8 atoms, 192 k-points, 1,536-point k-mesh for the density of states): 32 s on 4 vCPUs (AMD EPYC).", "r²SCAN+SOC single point with density of states (8 atoms, 192 k-points, 1,536-point k-mesh for the density of states): 35 s on 16 vCPUs (AMD EPYC).", "Together these used 52 vCPU-minutes."]}}